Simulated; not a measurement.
{"formula": "Ta4NbRu", "space_group": "P4/mmm", "property": "Mössbauer parameters", "of": {"nucleus": "99Ru"}, "method": {"name": "r²SCAN", "program": "dft", "known_error": "In our tests its isomer shifts missed 11 measured ones by 0.06 mm/s on average, of a range of 1.9."}, "notes": ["The parameters are for atoms at rest. Velocities are for the γ ray of 89.4 keV. The coupling is eQVzz, for the excited level's tabulated quadrupole moment Q of +231 mb (Stone, IAEA, INDC(NDS)-0833, 2021).", "The isomer shift is against Ru metal, from the density at the nucleus by a straight line that is fitted to the measured shifts of 11 sites. Four of those are complex ions, which we calculated in salts of our own choice. We haven't compared this nucleus's calculated couplings with measured ones.", "Spin–orbit coupling is left out, which can move the gradients at and beside Ta. In our tests it moved some heavy elements' by next to nothing, and Bi's in Bi₂Se₃ by over half."], "structure": {"cell": {"a": 3.22, "c": 9.928}, "sites": [["Ta", "2g", 0, 0, 0.3415], ["Ta", "2h", 0.5, 0.5, 0.1687], ["Nb", "1a", 0, 0, 0], ["Ru", "1d", 0.5, 0.5, 0.5]], "relaxed_in": "r²SCAN", "starting_structure": "a calculated one from the Alexandria database"}, "values": {"sites": {"Ru": {"isomer_shift_mm_per_s": -0.04, "quadrupole_coupling_mm_per_s": -0.6, "Vzz_1e21_V_per_m2": -7.72, "asymmetry": 0, "Vzz_axis": "along c"}}}, "ground_state": {"method": "r²SCAN", "program": "dft", "energy_above_hull_meV_per_atom": 26, "magnetic_order": "none"}, "notes_on_the_results": {"notes": ["By Löwdin's projections, Ru's d orbitals hold 7.33 electrons, and dxy + dx²−y² − (dxz + dyz)/2 − dz² is +0.01, with z along the axis of Vzz. These counts move charge from anions to cations, so they compare only between sites with like neighbours, and to about 0.03 electron. A positive imbalance makes Vzz more positive, but uneven p orbitals, which aren't counted, often outweigh it.", "The remaining notes are on the crystal's structure and ground state.", "The crystal lies 26 meV per atom above another structure of this formula, one built by analogy with a form of Ta₄NbRh, in space group Cmmm."]}, "run_times": {"this_property": ["r²SCAN single point with electric field gradients (6 atoms, 3,888 k-points): 7 s on 16 vCPUs (AMD EPYC).", "r²SCAN single point with electric field gradients (6 atoms, 1,800 k-points): 15 s on 4 vCPUs (Intel Xeon).", "r²SCAN single point (6 atoms, 864 k-points): 13 s on 4 vCPUs (Intel Xeon).", "Together these used 3.7 vCPU-minutes."]}}